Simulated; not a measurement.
{"step": "SiH4* + Br* → SiH3* + HBr*", "face": "C49-TiSi₂(021)", "about": "Part of a network of reactions for the thermal atomic layer deposition of TiSi2 on itself. The slab was cut from the crystal at rev-vdW-DF2's lattice (a = 3.537, b = 13.585, c = 3.572 Å), and is 8.6 Å thick, with its lowest 56% of atoms held and Si outermost. In rev-vdW-DF2 it had the lowest surface energy, by only 0.1%, of 34 endings of 9 low-index faces that aren't polar, each in its smallest cell, at chemical potentials midway between those of the film's equilibria with its two neighbouring solids. In rev-vdW-DF2's tests of this slab with Cl, CO and an adatom, a finer k-mesh than the energies' moved an energy of adsorption by up to 0.010 eV (0.7%), a wider cell (where the site was the same) by 0.01 eV (0.8%), and more held layers by 0.04 eV (3.3%), where the percentages are of those energies' mean size. By rev-vdW-DF2's static energies this ending would take up more Si even at the film's Si-poor limit, so a lone fragment here binds to a face that would probably be partly covered. The solid TiSi2 of a cycle's reactions is the usual form, against which this one's static energy is -0.015 eV an atom in rev-vdW-DF2. The film is taken to be this form of the crystal, though it may grow in another, or be amorphous.", "method": "Plane-wave PAW DFT in our DFT code. rev-vdW-DF2 made the structures and vibrations, from starts that learned potentials proposed, and r²SCAN+rVV10, optB88-vdW and RPBE are single points on those structures. optB88-vdW is close kin to rev-vdW-DF2, so their agreement shows little, and RPBE has no dispersion, so it binds large fragments too weakly. A star marks what is adsorbed. Each fragment is alone in its cell on a clean face, where a film that grows is crowded and rough. Energies are electronic, with no zero-point energy unless they say so. The slab is Ti30Si60, with its lowest 50 atoms held, in a cell of 1.36 nm² by 25 Å, with a dipole correction. Its k-mesh is 2×2 shifted for structures and 3×3 for energies, which are extrapolated from a Gaussian smearing of 0.2 eV. Each energy had a search for lower electronic states. rev-vdW-DF2's also tested for a magnet, and the other methods have spin only where it found one. Wavenumbers are with the slab held still, so by the reduced mass the stretch of a bond to one of its atoms is too low, by up to about half where that atom is much the lighter. Reactants and products are each at their lowest found, and apart, from runs that aren't among those timed here. For a metal complex that any cycle doses, a whole silane, H2, O2, O3 and N2O, that is only among the forms in which it lands from the gas. Atoms count as bonded within 1.22 times the sum of their covalent radii plus 0.1 Å, and hollows of different stacking aren't told apart.", "search": "The learned potential PET-MAD began 36 scans and 80 guesses with the bonds half made, and refined the lowest, which it also tried at 24 other places. Another learned potential climbed from 32 copies of the lowest tops. DFT tried 2 of the lowest paths, and a lower one may exist. Moves between sites and conformers are taken to be faster than the step. One calculator jumped between all these structures, which is the likely cause of any warning on its trajectory's energy.", "known_errors": ["Against 15 barriers of small molecules on Ru, Rh, Ir and NiAl, derived from measurements (three are those of functionals that match molecular beams, one of them RPBE), the mean absolute error was 0.41 eV (46% of the mean size) in rev-vdW-DF2, 0.50 (55%) in r²SCAN+rVV10, 0.35 (39%) in optB88-vdW and 0.16 (18%) in RPBE. On average rev-vdW-DF2 put the 7 from the gas 0.56 eV (77%) too low, the 5 splittings on the surface 0.29 eV (31%) too low and the 3 recombinations 0.28 eV (22%) too high. In rev-vdW-DF2, 29 differences between them of over 0.2 eV (0.87 on average) were 58% off, and 86% had the right sign. So rev-vdW-DF2 missed our pass mark (0.2 eV and 25%, with differences under 50% off and 85% right in sign). RPBE met it. Trends between faces are barely tested. No measured case had a halogen, a precursor or a large ligand, or was on Mo or a silicide.", "A random 162 steps were searched again on PET-MAD alone, about three times as hard and from another seed. In rev-vdW-DF2 its top was over 0.1 eV lower (about 14% of a typical barrier) in 24, and that much higher in 11. Only 10 of the lower ones were converged saddles that lead to the products, and those were at most 0.5 eV lower.", "As a test of the program alone, VASP made r²SCAN+rVV10 single points on the same structures for 1099 steps of smaller fragments without spin. Its barriers differed from our DFT code's by a mean 0.004 eV (0.6% of their mean size), and by at most 0.03."], "outcome": "The top is a saddle that was converged on DFT's forces, with a negative curvature along its mode. DFT relaxations from its two sides gave the structures before and after it. Those could stop at 0.05 eV/Å, so either may be a shelf and no true minimum. It's the highest point of a path of several stages, not all of which DFT followed.", "top_above_the_reactants_eV": {"rev-vdW-DF2": 0.88, "r²SCAN+rVV10": 0.9, "optB88-vdW": 0.96, "RPBE": 0.81, "range": "0.15 eV, 17% of their mean size (0.08 eV without RPBE)"}, "reaction_energy_eV": {"rev-vdW-DF2": 0.6, "r²SCAN+rVV10": 0.61, "optB88-vdW": 0.63, "RPBE": 0.39, "range": "0.24 eV, 43% of their mean size (0.03 eV without RPBE)", "signs": "agree"}, "rates": {"about": "By transition-state theory, at kT/h over the highest in free energy of the top and the two sides, with no tunnelling, diffusion or count of equivalent paths. Where two fragments meet, a constant is per site, and is to be multiplied by both coverages. The adsorbate's atoms vibrate harmonically on a rigid slab, with imaginary modes and those under 50 cm⁻¹ raised to that, which understates the entropy of what is loosely bound.", "°C": [200, 300, 400], "forward": {"rev-vdW-DF2_zero_point_change_to_the_top_eV": -0.13, "rev-vdW-DF2_prefactor_over_the_top_at_300_°C_per_s": "1.3e+12", "log10_rate_constant_per_s": {"rev-vdW-DF2": [4.1, 5.5, 6.5], "r²SCAN+rVV10": [3.8, 5.3, 6.4], "optB88-vdW": [3.2, 4.8, 5.9], "RPBE": [4.8, 6.1, 7.1], "range": [1.6, 1.3, 1.2], "range_without_RPBE": [0.9, 0.7, 0.6]}}, "backward": {"rev-vdW-DF2_zero_point_change_to_the_top_eV": -0.08, "rev-vdW-DF2_prefactor_over_the_top_at_300_°C_per_s": "1.2e+12", "log10_rate_constant_per_s": {"rev-vdW-DF2": [9.9, 10.3, 10.6], "r²SCAN+rVV10": [9.8, 10.2, 10.5], "optB88-vdW": [9.4, 9.9, 10.2], "RPBE": [8.4, 9.1, 9.5], "range": [1.5, 1.2, 1.1], "range_without_RPBE": [0.5, 0.4, 0.4]}}}, "in_rev-vdW-DF2": {"apart": {"SiH4*": "H to 1 Ti", "Br*": "Br to 1 Si and 1 Ti", "HBr*": "no bond to the slab", "SiH3*": "Si to 1 Si and 1 Ti; H to 1 Ti"}, "along_the_path": {"before": {"eV_against_the_top_on_the_structures_mesh": -0.37, "parting_Si1–H2_Å": 1.74, "forming_H2–Br6_Å": 2.75, "bonded": "Si to 1 Si and 1 Ti; H to 1 Si; H to 1 Ti; Br to 1 Si"}, "top": {"eV_against_the_top_on_the_structures_mesh": 0.0, "parting_Si1–H2_Å": 2.13, "forming_H2–Br6_Å": 1.74, "bonded": "Si to 1 Si and 1 Ti; H to 1 Ti; Br to 1 Si"}, "after": {"eV_against_the_top_on_the_structures_mesh": -0.19, "parting_Si1–H2_Å": 2.71, "forming_H2–Br6_Å": 1.45, "bonded": "Si to 1 Si and 1 Ti; H to 1 Ti"}}, "at_the_top": {"bonds_to_the_slab_Å": {"Si1–Si(s)": [2.33], "Si1–Ti(s)": [2.77], "H4–Ti(s)": [1.92], "Br6–Si(s)": [2.66]}, "own_bonds_Å": {"Si1–H3": 1.49, "Si1–H4": 1.59, "Si1–H5": 1.49, "H2–Br6": 1.74}, "bader_charge_e": -0.43, "bader_charges_e": {"Si1": 1.79, "H2": 0.01, "H3": -0.62, "H4": -0.64, "H5": -0.62, "Br6": -0.34}, "work_function_eV": {"clean": 4.95, "with_it": 4.86}, "d_band_centre_of_the_bonded_atoms_when_clean_eV": 1.01, "largest_move_of_a_slab_atom_Å": 0.25, "wavenumbers_cm-1": "545i 27 88 104 163 192 298 318 421 527 531 732 745 854 1208 1598 2155 2175", "structure_Å": "Si1 0.00 0.00 1.46; H2 -1.40 -1.61 1.39; H3 -0.99 0.75 2.28; H4 0.99 1.14 0.96; H5 0.88 -0.88 2.28; Br6 -2.30 -2.66 2.45; Ti(s) 0.89 1.02 -0.95; Si(s) -0.93 -1.07 -0.39; Si(s) -3.05 -3.52 0.05"}}, "notes": ["SiH4* is taken as it lands from the gas, with no full bond from its Si to the slab. A form with one may be much lower, and may be the one in which it lands on another face."], "run_times": ["a search for a fragment's poses with the learned potential PET-MAD (95 atoms): 227 s on 16 vCPUs (Intel Xeon).", "a search for a step's saddles with the learned potential PET-MAD (96 atoms): 4,353 s on 16 vCPUs (AMD EPYC).", "rev-vdW-DF2 search for a saddle and its ends in our DFT code, with the learned potential PET-MAD choosing the steps, 2 runs (96 atoms): 464 to 774 s each on 16 vCPUs (Intel Xeon).", "rev-vdW-DF2 relaxation of a slab in our DFT code (90 atoms): 52 s on 16 vCPUs (Intel Xeon).", "rev-vdW-DF2 single point on a slab in our DFT code, with a search for lower electronic states, 3 runs (90 to 96 atoms): 31 to 311 s each on 16 vCPUs (AMD EPYC, Intel Xeon).", "r²SCAN+rVV10 single point on a slab in our DFT code, with a search for lower electronic states, 2 runs (90 to 96 atoms): 119 to 235 s each on 16 vCPUs (AMD EPYC, Intel Xeon).", "optB88-vdW single point on a slab in our DFT code, with a search for lower electronic states, 2 runs (90 to 96 atoms): 33 to 99 s each on 16 vCPUs (AMD EPYC, Intel Xeon).", "RPBE single point on a slab in our DFT code, with a search for lower electronic states, 2 runs (90 to 96 atoms): 44 to 57 s each on 16 vCPUs (AMD EPYC).", "searches for saddles and their ends with a learned potential, and not DFT (96 atoms): 22 s on one shared H100.", "rev-vdW-DF2 force constants of an adsorbate by finite differences in our DFT code (96 atoms): 617 s on 16 vCPUs (Intel Xeon)."]}